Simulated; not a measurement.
{"formula": "MnNb4C2S4", "space_group": "P2/m", "property": "electric field gradients and quadrupole couplings", "method": {"name": "r²SCAN", "program": "dft", "known_error": "In our tests on 74 crystals, none a known magnet or with a U, 83 quadrupole couplings lay typically 10% from the measured ones, but small ones can be far off, and in four salts with nearly degenerate d orbitals Fe's Mössbauer splittings were mostly 1.6 to 3 times too large."}, "notes": ["The gradients are for atoms at rest. Vzz is the tensor's principal value of largest size. A coupling is the size of eQVzz/h, for the isotope's tabulated quadrupole moment Q (Stone, IAEA, INDC(NDS)-0833, 2021). A site's number counts its element's sites in the structure's order.", "The gradients are those of the magnetic state, whose order, uneven filling of the orbitals or slight distortion can give a site a gradient or an asymmetry that the structure's symmetry forbids. Where it makes a site's atoms differ, the largest is given. An NQR line leaves out the hyperfine field of that order, which would split it.", "The remaining notes are on the crystal's structure and ground state.", "r²SCAN can give a metal moments that are too large, or that the real one lacks, and can choose the wrong order."], "caution": "Some of these results are doubtful; see the notes after them.", "structure": {"cell": {"a": 5.783, "b": 3.345, "c": 8.969, "beta": 101.88}, "sites": [["Mn", "1a", 0, 0, 0], ["Nb", "2m", 0.1191, 0, 0.3721], ["Nb", "2n", 0.3674, 0.5, 0.6283], ["C", "1f", 0, 0.5, 0.5], ["C", "1g", 0.5, 0, 0.5], ["S", "2m", 0.272, 0, 0.8182], ["S", "2n", 0.2333, 0.5, 0.1808]], "relaxed_in": "r²SCAN", "starting_structure": "a calculated one from the Materials Project"}, "values": {"sites": {"Mn": {"Vzz_1e21_V_per_m2": -2.25, "asymmetry": 0.71, "isotope": "55Mn", "quadrupole_coupling_size_MHz": 18.0, "highest_NQR_line_MHz": 4.98}, "Nb1": {"Vzz_1e21_V_per_m2": -1.33, "asymmetry": 0.37, "Vzz_axis": "at 88° to its shortest bond (to C)", "isotope": "93Nb", "quadrupole_coupling_size_MHz": 10.3, "highest_NQR_line_MHz": 1.69}, "Nb2": {"Vzz_1e21_V_per_m2": 1.14, "asymmetry": 0.89, "Vzz_axis": "towards a neighbouring C", "isotope": "93Nb", "quadrupole_coupling_size_MHz": 8.83, "highest_NQR_line_MHz": 1.37}, "C1": {"Vzz_1e21_V_per_m2": 0.32, "asymmetry": 0.31}, "C2": {"Vzz_1e21_V_per_m2": 0.57, "asymmetry": 0.01}, "S1": {"Vzz_1e21_V_per_m2": 2.31, "asymmetry": 0.08, "isotope": "33S", "quadrupole_coupling_size_MHz": 3.88, "highest_NQR_line_MHz": 1.94}, "S2": {"Vzz_1e21_V_per_m2": -2.87, "asymmetry": 0.72, "isotope": "33S", "quadrupole_coupling_size_MHz": 4.82, "highest_NQR_line_MHz": 2.61}}}, "ground_state": {"method": "r²SCAN", "program": "dft", "energy_above_hull_meV_per_atom": 11, "magnetic_order": "antiferromagnetic"}, "notes_on_the_results": {"notes": ["At Nb1, a coarser mesh of k-points changes the gradient by 7%.", "By Löwdin's projections, Nb1's d orbitals hold 4.02 electrons, and dxy + dx²−y² − (dxz + dyz)/2 − dz² is 0.00, with z along the axis of Vzz; Nb2's d orbitals hold 4.00 electrons, and dxy + dx²−y² − (dxz + dyz)/2 − dz² is 0.00, with z along the axis of Vzz. These counts move charge from anions to cations, so they compare only between sites with like neighbours, and to about 0.03 electron. A positive imbalance makes Vzz more positive, but uneven p orbitals, which aren't counted, often outweigh it.", "At Mn, C1, C2, S1 and S2, a coarser mesh of k-points may change the gradient by up to a quarter, or by 0.04 × 10²¹ V/m² where it is small.", "Where the asymmetry is near 1, Vzz's sign and axis say little."]}, "run_times": {"this_property": ["r²SCAN single point with electric field gradients, 2 runs (22 atoms, spin-polarised): 41 s (270 k-points) and 83 s (540 k-points) on 16 vCPUs (AMD EPYC).", "r²SCAN single point (22 atoms, 300 k-points, spin-polarised): 67 s on 16 vCPUs (AMD EPYC).", "Together these used 51 vCPU-minutes."]}}